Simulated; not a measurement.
{"film": "Ru", "face": "Ru(0001)", "precursor": "RuO4", "co_reactants": ["(CH3)3CNH2"], "about": "A calculated cycle of thermal atomic layer deposition (ALD), in growth on one face of the film itself, so it says nothing of nucleation on another material. Its values are calculated, and use a measurement only where they say so. The precursor and the process may never have been tried, and volatility wasn't calculated. * marks an adsorbed species, (g) a gas and (s) a solid. Formulas show which atoms are joined, and no multiple bonds.", "caveat": "In rev-vdW-DF2's tests of this slab with Cl, CO and an adatom, a finer k-mesh than the energies' moved an energy of adsorption by up to 0.01 eV (0.5%), a wider cell (where the site was the same) by 0.01 eV (0.6%), and more held layers by 0.07 eV (3.3%), where the percentages are of those energies' mean size.", "series": ["Thermal ALD on Ru(0001) with (CH3)3CNH2, in which the metal's precursor changes", "Thermal ALD on Ru(0001) from RuO4, in which the co-reactant changes", "Thermal ALD from RuO4 and (CH3)3CNH2, in which the film or its face changes"], "conditions": "RuO4 at 10 Pa for 2 s, then (CH3)3CNH2 at 100 Pa for 10 s, each followed by 5 s in vacuum.", "method": {"slab": "The slab was cut from the crystal at rev-vdW-DF2's lattice (a = 2.711, c = 4.276 Å), and is 6.4 Å thick, with its lowest 50% of atoms held.", "dft": "Plane-wave PAW DFT in our DFT code. Each adsorbed fragment and each step was calculated alone on a slab about 11 to 14 Å wide. Learned potentials proposed poses and paths, and rev-vdW-DF2 gave the structures and the adsorbates' harmonic vibrations. r²SCAN+rVV10, optB88-vdW and RPBE are single points on those. optB88-vdW is close kin to rev-vdW-DF2, so their agreement shows little. RPBE has no dispersion, and can leave a molecule unbound on those structures, which acts as a false barrier to its landing, so its kinetics means little for bulky precursors.", "network": "The steps were listed by rule: the loss of each ligand, the scissions of small fragments, chosen transfers of H and of ligands, and the ways to volatile products. A step outside that list may be faster. A metal complex or silane that any of our cycles doses is taken only in the pose in which it lands, even where a step makes it on the face. Some have a form that is lower by 0.2 to about 2 eV, so such a step can be far too slow. A larger ligand breaks down only by the one or two routes that a rough search with the learned potential PET-MAD found easiest, and takes H in one order. That choice matters: for one Ru precursor, adding other cycles' carbon fragments cut the growth 7 to 600 times, and the precursor's own deposition thousands of times.", "rates": "Harmonic transition-state theory, on the adsorbates' own modes less a saddle's lowest, with those under 50 cm⁻¹ raised to that, and ideal gases with their full entropy. There's no tunnelling, and equivalent paths count once. Diffusion and a molecule's landing in its adsorbed state are assumed to have no barrier. An atom joins or leaves a solid, with no barrier, as a bare adatom. On a flat face a lone one usually lies well above the solid, so the last ligand may leave more easily at a real step or island. A metal atom can also do so with one of the face's O, as at a kink, and in a further run with one halogen. Either can give etching, which may or may not be real. Where DFT's layers of a compound film's own elements, or of Al or Zn, gather into islands, atoms also pass straight between those and the solids, which can speed etching as well as growth, though a step's values are a lone adatom's. Other atoms first have to leave theirs.", "simulation": "Our own mean-field rate equations, with 15 sites a nm² and nothing fitted to measurements, ran from the clean face for up to 100 cycles. Residues can go on building up for thousands, so even a growth that isn't marked as still changing may later fall, or stop. By-products never return, one with a metal, Si or B but no C or H leaves no faster than its vapour pressure in that functional allows (where it isn't also a reactant, and the calculated solids and 100 Pa of O2 can make it up; RPBE's is often many powers of ten above the others', and can give false etching), and the face keeps its structure. In a cycle, residues stay on top and block the face, and a solid that their chemical potentials favour is only noted. The precursor was also run by itself, on the steps that all its cycles on this face share, and once more with its metal's carbides, nitrides, oxides and phosphides free to grow and one atomic layer of the film within reach. Any carbon of its own can also become graphite, with no barrier, in a third such run, and in no other. In those three its own O, and its N except on a nitride, are crowded as its other fragments are. No other solid has a surface of its own, so the model can miss the growth of an oxide that ends a real window. The cycles ended sooner only where they repeated exactly, or were very slow to integrate. Any others are marked as still changing if their deposit varied by over 5% plus 0.005 atoms a nm² in the last 30, unless they swing. A swing's mean can depend on the time steps. Bare foreign adatoms that are under 1e-20 a site name no solid, unless the face also holds islands of them, or bare carbon chains.", "crowding": "A fragment's binding weakens as in DFT's layers of it, or of one with the same two or more atoms other than H, and steeply beyond the densest, which a small cell can make too sharp for a large ligand. Any other, and NH3, is raised by the layer's spreading pressure times its van der Waals footprint, and if it's volatile by at most its binding. Any attraction in DFT's layers is left out, unless single atoms gather into islands. A gas with a calculated vapour pressure counts as volatile above 1e-4 Pa, a sharp switch that can itself start or stop the growth. Only this cycle's own layers lend their curves, so another cycle on this face may crowd the same fragment differently. A molecule that may lie on top of the layer takes almost no room, so one that evaporates slowly can pile up past a layer. A metal complex's saddle is raised as its reactants are, and any other by the mean of its two sides. There are no hydrogen bonds between unlike species, so NH3 and H2O are hindered too much. In 5678 of our rev-vdW-DF2 calculations of a fragment or a saddle in a layer of another, made after this rule was chosen, the mean rise was 0.52 eV, and 0.80 eV by this rule, whose mean error was 0.50 eV (77% of the rises' mean size). 40% of those layers were of O, CO, Cl or F, and 75% on pure metals. A full layer can jam, since a step's products need their whole size in it, which can give a false lack of growth. Growth can be very sensitive to those sizes: making one residue 7% smaller cut one cycle's a hundredfold, and giving fragments that differ only in H their own sizes, in place of one, moved some onsets by over 200 K, in several functionals alike. The model also assumes that H crowds only H, that bare metal atoms crowd only each other, that a co-reactant's own O, N, halogen, Si, B, Al or Zn species crowd only each other (but for O beside a halide or oxide precursor), and that all the rest crowd each other. In DFT's layers those groups do crowd each other. The assumption stands in for a real layer's defects and for reactions on top of it, so the groups' amounts can add up to more than a real face holds. One further run has a single group. Where a layer was calculated in two cells, and its lone fragment binds more strongly in the wider one than in the narrower, that gain is left out, as is any smaller repulsion."}, "checks_against_measurements": ["This model missed our pass mark against published processes (70% of each outcome right, and temperatures within 50 K, better than guessing their median and 75% in order). So did an earlier version, whose cases guided its changes. It ran at its own doses, on flat faces, and is fitted to no case, but wasn't built blind to any. Growth counted, self-limited or not, at any temperature that the paper tried, unless one foreign solid stayed favoured. The figures are rev-vdW-DF2's. Its new cases are too few for a pass. Of 6 processes that grew the metal, it grew it in 3, but all of those are just old cases with one more dose. In 6 that grew an oxide or a nitride, it grew no metal, but nothing else either. For 7 precursors, its temperatures of decomposition were a mean 219 K from the published ones (42% of the absolute temperature; +162 K with its sign), or 120 K (23%; +40 K) if their carbon can become graphite, against 85 K for guessing their median. Many of the published ones are only upper bounds, and one is disputed. On the old cases, which are no test of the changes, it grew the metal in 19 of the 24 that did (RPBE in 4, and rev-vdW-DF2 in 2 if every adsorbate crowds every other), and wrongly in 3 of the 11 that didn't. It was off by 78 K (16%; +58 K) in 18 lowest reported temperatures of growth, against 47 K for guessing, and by 267 K (50%; +255 K) in 8 of decomposition, or 126 K (24%; +37 K) with graphite, against 86 K. Temperatures outside 50 to 650 °C count as those ends, and without graphite 9 of the 15 precursors didn't decompose below 650 °C. Most of the processes that grew the metal burn the ligands of Ru, Rh or Ir, and none confirms the model's growth from a chloride, or of a silicide or an aluminide.", "Against the tabulated enthalpies of 26 whole reactions of 12 precursors (halides, carbonyls and RuO₄), for each molecule of precursor, the mean absolute error was 1.57 eV (47% of the mean size) in rev-vdW-DF2, 1.59 (47%) in r²SCAN+rVV10, 1.94 (57%) in optB88-vdW and 1.76 (52%) in RPBE. Every one was too far uphill in every method, so the methods' spread doesn't show this error. VASP repeated three of them in all but RPBE, and was a further 0.05 to 0.36 eV uphill (2% to 13% of the error). In rev-vdW-DF2, 93 differences between them of over 0.3 eV (5.1 on average) were 15% off, and 95% had the right sign. So rev-vdW-DF2 missed our pass mark (0.5 eV and 15%). For 3 that burn two precursors' ligands, the mean absolute error was 5.53 eV (8.9% of the mean size) in rev-vdW-DF2, 4.46 (7.1%) in r²SCAN+rVV10, 5.67 (9.1%) in optB88-vdW and 4.88 (7.8%) in RPBE. So rev-vdW-DF2 missed our pass mark (the same).", "Against 15 barriers of small molecules on Ru, Rh, Ir and NiAl, derived from measurements (three are those of functionals that match molecular beams, one of them RPBE), the mean absolute error was 0.41 eV (46% of the mean size) in rev-vdW-DF2, 0.50 (55%) in r²SCAN+rVV10, 0.35 (39%) in optB88-vdW and 0.16 (18%) in RPBE. On average rev-vdW-DF2 put the 7 from the gas 0.56 eV (77%) too low, the 5 splittings on the surface 0.29 eV (31%) too low and the 3 recombinations 0.28 eV (22%) too high. In rev-vdW-DF2, 29 differences between them of over 0.2 eV (0.87 on average) were 58% off, and 86% had the right sign. So rev-vdW-DF2 missed our pass mark (0.2 eV and 25%, with differences under 50% off and 85% right in sign). RPBE met it. Trends between faces are barely tested. No measured case had a halogen, a precursor or a large ligand, or was on Mo or a silicide.", "Against 9 binding energies of H, O and small molecules on Ru, Rh and Ir, derived from measurements, the mean absolute error was 0.33 eV (29% of the mean size) in rev-vdW-DF2, 0.49 (43%) in r²SCAN+rVV10, 0.33 (29%) in optB88-vdW and 0.29 (25%) in RPBE. In rev-vdW-DF2, all of them were too strong. RPBE's error is mostly that of NH₃ and two alkanes, which it binds too weakly or not at all. In rev-vdW-DF2, 7 differences between them of over 0.2 eV (0.61 on average) were 25% off, and 100% had the right sign. So rev-vdW-DF2 missed our pass mark (0.2 eV and 25%, with differences under 50% off and 85% right in sign). Trends between faces are barely tested. No measured case had a halogen, a precursor or a large ligand, or was on Mo or a compound."], "this_network": {"fragments": 85, "steps": {"with a saddle": 164, "with no saddle on their lowest proposed path": 3}, "layers": 16}, "how_steps_are_given": "Each functional's list is the reaction energy and the barrier (electronic, in eV), and log10 of the rate constant per second at 200, 300 and 400 °C. All are for the bare face, and count from reactants that lie apart, so crowding changes them. A rate is the constant times each reactant's coverage, and a landing's is for one site at its dose's pressure. The bonds and the prefactor are rev-vdW-DF2's, and the prefactor goes with the electronic barrier at 300 °C. The lists of fastest steps rank only scissions, chosen transfers and desorption, and not additions or most other reverse steps, which may be faster.", "cycle": {"simulation": "rev-vdW-DF2's at 400 °C", "outcome": "no growth of Ru, with solid RuO2 favoured", "route": "A closed route for one unit of film, which doesn't run at any useful rate. It's pieced together from the commonest steps in any of that simulation's cycles, with a preference for taking up a co-reactant and for ordinary by-products.", "net": {"reaction": "RuO4(g) + 0.32 (CH3)3CNH2(g) → Ru(s) + 1.28 CO2(g) + 0.05333 N2(g) + 0.2133 NH3(g) + 1.44 H2O(g)", "electronic energy, and free energy at 200, 300 and 400 °C with each gas at 1 bar, in eV": {"rev-vdW-DF2": [-4.61, -5.79, -6.03, -6.28], "r²SCAN+rVV10": [-5.04, -6.22, -6.47, -6.71], "optB88-vdW": [-4.44, -5.62, -5.87, -6.11], "RPBE": [-4.38, -5.55, -5.8, -6.04]}, "agreement": "The functionals agree on the sign at 300 °C, where they differ by up to 0.67 eV, or 11% of its mean size.", "by_other_methods": {"about": "Enthalpy at 298 K, partly from measurement. The gases and the solid's free atoms are in each method, in Gaussians, with rev-vdW-DF2's vibrations. The atoms condense by their elements' measured enthalpies of sublimation (CRC Handbook, 2000), and a compound forms from its elements in rev-vdW-DF2. It has no spin–orbit coupling, whose lowering of a heavy atom would put deposition further downhill. No rate or simulation uses it. Against the tabulated enthalpies of 12 reductions of gaseous halides and oxides by H₂, the mean absolute error was 0.46 eV (20% of the mean size) in ωB97M-V, 0.55 (23%) in ωB97M(2) and 0.35 (15%) in CCSD(T). So ωB97M-V missed our pass mark (0.5 eV and 15%). On the 26 reactions by which the slabs' methods were checked, the mean absolute error was 0.72 eV (21% of the mean size) in ωB97M-V, 0.85 (25%) in ωB97M(2) and 0.32 (9.4%) in CCSD(T). On the 3 that burn ligands, the mean absolute error was 1.68 eV (2.7% of the mean size) in ωB97M-V, 1.68 (2.7%) in ωB97M(2) and 0.32 (2.1%) in CCSD(T) (on the 1 that gave a value). No scored case had Rh or Ir.", "enthalpy_at_25_°C_eV": {"CCSD(T)": -6.41, "ωB97M-V": -8.13, "ωB97M(2)": -5.8}}}, "doses": [{"dose": "RuO4", "sum": "RuO4(g) → Ru(s) + 4 O*", "steps": [{"step": "RuO4(g) → RuO4*", "rev-vdW-DF2": [-4.7, 0.0, 3.8, 3.8, 3.7], "r²SCAN+rVV10": [-5.44, 0.0, 3.8, 3.8, 3.7], "optB88-vdW": [-4.7, 0.0, 3.8, 3.8, 3.7], "RPBE": [-2.85, 0.0, 3.8, 3.8, 3.7]}, {"step": "RuO4* → RuO3* + O*, with no saddle by assumption", "note": "Many starts of RuO4* fell apart as they relaxed on the learned potential PET-MAD, so the simulation lets it split and rejoin with no saddle, beside any path that has one. DFT didn't test that.", "reaction_energy_eV": {"rev-vdW-DF2": -1.22, "r²SCAN+rVV10": -1.35, "optB88-vdW": -1.2, "RPBE": -1.35}}, {"step": "RuO3* → RuO2* + O*", "rev-vdW-DF2": [-0.76, 0.35, 9.2, 9.8, 10.3], "r²SCAN+rVV10": [-0.84, 0.37, 9.0, 9.7, 10.1], "optB88-vdW": [-0.76, 0.34, 9.2, 9.9, 10.3], "RPBE": [-0.4, 0.48, 7.8, 8.7, 9.3], "bonds_at_the_saddle": "Ru–O 2.14 Å", "log10_prefactor": 12.9}, {"step": "RuO2* → RuO* + O*", "rev-vdW-DF2": [-0.41, 0.2, 10.8, 11.2, 11.4], "r²SCAN+rVV10": [-0.41, 0.19, 10.9, 11.3, 11.5], "optB88-vdW": [-0.41, 0.2, 10.8, 11.2, 11.5], "RPBE": [-0.72, 0.21, 10.7, 11.1, 11.4], "bonds_at_the_saddle": "Ru–O 2.40 Å", "log10_prefactor": 13.0}, {"step": "RuO* → Ru(s) + O*, as at a kink, with no saddle by assumption", "reaction_energy_eV": {"rev-vdW-DF2": -1.85, "r²SCAN+rVV10": -2.03, "optB88-vdW": -1.77, "RPBE": -1.39}}]}, {"dose": "(CH3)3CNH2", "sum": "0.32 (CH3)3CNH2(g) + 4 O* → 1.28 CO2(g) + 0.05333 N2(g) + 0.2133 NH3(g) + 1.44 H2O(g)", "steps": [{"step": "(CH3)3CNH2(g) → (CH3)3CNH2*", "times": "0.32", "rev-vdW-DF2": [-1.44, 0.0, 5.0, 4.9, 4.9], "r²SCAN+rVV10": [-1.65, 0.0, 5.0, 4.9, 4.9], "optB88-vdW": [-1.48, 0.0, 5.0, 4.9, 4.9], "RPBE": [-0.3, 0.0, 3.5, 3.1, 2.9]}, {"step": "(CH3)3CNH2* → CH3C(CH2)(CH3)NH2* + H*", "times": "0.32", "rev-vdW-DF2": [-0.31, 0.57, 7.8, 8.6, 9.2], "r²SCAN+rVV10": [-0.42, 0.56, 7.9, 8.7, 9.3], "optB88-vdW": [-0.15, 0.69, 6.5, 7.5, 8.3], "RPBE": [0.06, 0.85, 4.8, 6.2, 7.1], "bonds_at_the_saddle": "C–H 1.55 Å", "log10_prefactor": 13.6}, {"step": "CH3C(CH2)(CH3)NH2* → CH3C(CH)(CH3)NH2* + H*", "times": "0.32", "rev-vdW-DF2": [-0.33, 0.34, 10.5, 11.0, 11.4], "r²SCAN+rVV10": [-0.37, 0.36, 10.3, 10.9, 11.2], "optB88-vdW": [-0.25, 0.38, 10.1, 10.7, 11.1], "RPBE": [-0.23, 0.39, 10.0, 10.6, 11.0], "bonds_at_the_saddle": "C–H 1.64 Å", "log10_prefactor": 14.0}, {"step": "CH3C(CH)(CH3)NH2* → CH3C(C)(CH3)NH2* + H*", "times": "0.32", "rev-vdW-DF2": [-0.56, 0.24, 11.4, 11.7, 11.9], "r²SCAN+rVV10": [-0.64, 0.22, 11.5, 11.8, 12.0], "optB88-vdW": [-0.51, 0.27, 11.0, 11.4, 11.7], "RPBE": [-0.52, 0.29, 10.8, 11.2, 11.5], "bonds_at_the_saddle": "C–H 1.58 Å", "log10_prefactor": 13.7}, {"step": "CH3C(C)(CH3)NH2* → CH3C(C)CH3* + NH2*", "times": "0.32", "rev-vdW-DF2": [-0.39, 0.97, 4.0, 5.7, 6.8], "r²SCAN+rVV10": [-0.44, 1.0, 3.6, 5.4, 6.6], "optB88-vdW": [-0.38, 0.95, 4.1, 5.8, 7.0], "RPBE": [-0.31, 1.05, 3.1, 4.9, 6.2], "bonds_at_the_saddle": "C–N 2.08 Å", "log10_prefactor": 14.2}, {"step": "CH3C(C)CH3* → CH3C(C)CH2* + H*", "times": "0.32", "rev-vdW-DF2": [-0.27, 0.71, 6.5, 7.6, 8.3], "r²SCAN+rVV10": [-0.39, 0.73, 6.3, 7.4, 8.2], "optB88-vdW": [-0.12, 0.83, 5.3, 6.5, 7.5], "RPBE": [-0.04, 0.87, 4.8, 6.2, 7.2], "bonds_at_the_saddle": "C–H 1.57 Å", "log10_prefactor": 13.8}, {"step": "CH3C(C)CH2* → CH3C(C)CH* + H*", "times": "0.32", "rev-vdW-DF2": [-0.24, 0.34, 10.6, 11.1, 11.4], "r²SCAN+rVV10": [-0.27, 0.34, 10.6, 11.0, 11.4], "optB88-vdW": [-0.2, 0.38, 10.1, 10.7, 11.1], "RPBE": [-0.22, 0.36, 10.4, 10.9, 11.2], "bonds_at_the_saddle": "C–H 1.59 Å", "log10_prefactor": 14.0}, {"step": "CH3C(C)CH* → CH3C(C)C* + H*", "times": "0.32", "rev-vdW-DF2": [0.07, 0.63, 7.6, 8.6, 9.3], "r²SCAN+rVV10": [0.05, 0.65, 7.5, 8.5, 9.2], "optB88-vdW": [0.16, 0.71, 6.8, 7.9, 8.7], "RPBE": [0.14, 0.7, 6.9, 8.0, 8.7], "bonds_at_the_saddle": "C–H 1.66 Å", "log10_prefactor": 14.2}, {"step": "CH3C(C)C* → CH3CC* + C*", "times": "0.32", "rev-vdW-DF2": [-0.26, 0.82, 5.0, 6.5, 7.6], "r²SCAN+rVV10": [-0.4, 0.82, 5.1, 6.6, 7.6], "optB88-vdW": [-0.23, 0.82, 5.0, 6.5, 7.6], "RPBE": [-0.21, 0.84, 4.9, 6.4, 7.5], "bonds_at_the_saddle": "C–C 2.05 Å", "log10_prefactor": 13.8}, {"step": "CH3CC* → CH2CC* + H*", "times": "0.32", "rev-vdW-DF2": [0.14, 0.74, 6.4, 7.6, 8.4], "r²SCAN+rVV10": [0.08, 0.72, 6.6, 7.7, 8.5], "optB88-vdW": [0.2, 0.83, 5.5, 6.8, 7.7], "RPBE": [0.34, 0.92, 4.5, 6.0, 7.0], "bonds_at_the_saddle": "C–H 1.59 Å", "log10_prefactor": 14.1}, {"step": "CH2CC* → CHCC* + H*", "times": "0.32", "rev-vdW-DF2": [-0.01, 0.69, 6.7, 7.8, 8.6], "r²SCAN+rVV10": [-0.09, 0.67, 7.0, 8.0, 8.8], "optB88-vdW": [0.07, 0.77, 5.9, 7.1, 8.0], "RPBE": [0.12, 0.8, 5.5, 6.8, 7.8], "bonds_at_the_saddle": "C–H 1.55 Å", "log10_prefactor": 13.9}, {"step": "CHCC* → C2* + CH*", "times": "0.32", "rev-vdW-DF2": [-0.22, 1.0, 2.4, 4.2, 5.4], "r²SCAN+rVV10": [-0.32, 1.02, 2.2, 4.0, 5.3], "optB88-vdW": [-0.2, 1.01, 2.3, 4.1, 5.4], "RPBE": [-0.18, 1.01, 2.3, 4.1, 5.4], "bonds_at_the_saddle": "C–C 2.40 Å", "log10_prefactor": 13.0}, {"step": "C2* + O* → CCO*", "times": "0.32", "rev-vdW-DF2": [0.15, 2.1, -9.1, -5.2, -2.5], "r²SCAN+rVV10": [0.38, 2.34, -11.6, -7.3, -4.2], "optB88-vdW": [0.06, 2.11, -9.2, -5.3, -2.5], "RPBE": [-0.3, 2.02, -8.3, -4.5, -1.9], "bonds_at_the_saddle": "C–O 1.78 Å", "log10_prefactor": 13.3}, {"step": "CCO* → CO* + C*", "times": "0.32", "rev-vdW-DF2": [-0.63, 0.38, 9.0, 9.6, 10.0], "r²SCAN+rVV10": [-0.81, 0.31, 9.7, 10.2, 10.6], "optB88-vdW": [-0.62, 0.43, 8.4, 9.2, 9.7], "RPBE": [-0.59, 0.44, 8.4, 9.1, 9.6], "bonds_at_the_saddle": "C–C 1.76 Å", "log10_prefactor": 13.0}, {"step": "2 NH2* → NH3* + NH*", "times": "0.1067", "rev-vdW-DF2": [-0.51, 0.73, 6.6, 7.7, 8.5], "r²SCAN+rVV10": [-0.54, 0.78, 6.1, 7.3, 8.2], "optB88-vdW": [-0.5, 0.74, 6.5, 7.6, 8.4], "RPBE": [-0.54, 0.69, 7.0, 8.0, 8.8], "bonds_at_the_saddle": "N–H 1.21 Å, N–H 1.40 Å", "log10_prefactor": 14.1}, {"step": "NH2* + NH* → NH3* + N*", "times": "0.1067", "rev-vdW-DF2": [0.0, 1.21, 1.6, 3.7, 5.1], "r²SCAN+rVV10": [-0.01, 1.28, 0.9, 3.1, 4.7], "optB88-vdW": [-0.01, 1.21, 1.7, 3.7, 5.2], "RPBE": [-0.14, 1.15, 2.3, 4.2, 5.6], "bonds_at_the_saddle": "N–H 1.17 Å, N–H 1.58 Å", "log10_prefactor": 14.3}, {"step": "NH3* → NH3(g)", "times": "0.2133", "rev-vdW-DF2": [1.19, 1.19, 3.7, 5.6, 7.0], "r²SCAN+rVV10": [1.3, 1.3, 2.4, 4.6, 6.1], "optB88-vdW": [1.17, 1.17, 3.9, 5.8, 7.2], "RPBE": [0.64, 0.64, 9.5, 10.4, 11.1], "log10_prefactor": 16.1}, {"step": "CH* → C* + H*", "times": "0.32", "rev-vdW-DF2": [0.05, 0.84, 5.2, 6.6, 7.6], "r²SCAN+rVV10": [-0.04, 0.82, 5.4, 6.8, 7.8], "optB88-vdW": [0.11, 0.9, 4.6, 6.1, 7.2], "RPBE": [0.12, 0.9, 4.7, 6.2, 7.2], "bonds_at_the_saddle": "C–H 1.62 Å", "log10_prefactor": 14.1}, {"step": "C* + O* → CO*", "times": "0.96", "rev-vdW-DF2": [0.25, 2.28, -10.4, -6.1, -3.2], "r²SCAN+rVV10": [0.44, 2.51, -12.7, -8.1, -4.8], "optB88-vdW": [0.18, 2.3, -10.6, -6.3, -3.3], "RPBE": [-0.21, 2.21, -9.6, -5.5, -2.6], "bonds_at_the_saddle": "C–O 1.77 Å", "log10_prefactor": 13.9}, {"step": "CO* + O* → CO2*", "times": "1.28", "rev-vdW-DF2": [1.39, 1.67, -4.9, -1.8, 0.4], "r²SCAN+rVV10": [1.45, 1.85, -6.7, -3.3, -0.9], "optB88-vdW": [1.46, 1.68, -5.0, -1.9, 0.3], "RPBE": [1.5, 1.68, -4.9, -1.8, 0.3], "bonds_at_the_saddle": "O–C 1.69 Å", "log10_prefactor": 12.9}, {"step": "CO2* → CO2(g)", "times": "1.28", "rev-vdW-DF2": [0.5, 0.5, 10.9, 11.8, 12.4], "r²SCAN+rVV10": [0.74, 0.74, 8.3, 9.7, 10.6], "optB88-vdW": [0.45, 0.45, 11.4, 12.2, 12.8], "RPBE": [-0.37, 0.0, 13.0, 13.1, 13.1], "log10_prefactor": 16.2}, {"step": "2 N* → N2*", "times": "0.05333", "rev-vdW-DF2": [1.69, 3.12, -19.0, -13.3, -9.2], "r²SCAN+rVV10": [1.9, 3.36, -21.5, -15.3, -11.0], "optB88-vdW": [1.57, 3.12, -19.1, -13.3, -9.2], "RPBE": [1.19, 3.02, -18.0, -12.4, -8.5], "bonds_at_the_saddle": "N–N 1.67 Å", "log10_prefactor": 14.2}, {"step": "N2* → N2(g)", "times": "0.05333", "rev-vdW-DF2": [0.74, 0.74, 8.0, 9.2, 10.1], "r²SCAN+rVV10": [0.84, 0.84, 7.0, 8.4, 9.3], "optB88-vdW": [0.73, 0.73, 8.1, 9.3, 10.2], "RPBE": [0.31, 0.31, 12.6, 13.0, 13.1], "log10_prefactor": 15.8}, {"step": "H* + O* → OH*", "times": "1.44", "rev-vdW-DF2": [0.73, 1.64, -3.7, -0.7, 1.5], "r²SCAN+rVV10": [0.81, 1.77, -5.1, -1.8, 0.5], "optB88-vdW": [0.7, 1.64, -3.7, -0.7, 1.5], "RPBE": [0.67, 1.62, -3.5, -0.5, 1.6], "bonds_at_the_saddle": "O–H 1.33 Å", "log10_prefactor": 13.8}, {"step": "OH* + H* → H2O*", "times": "1.44", "rev-vdW-DF2": [0.53, 1.34, -0.1, 2.3, 4.0], "r²SCAN+rVV10": [0.62, 1.49, -1.8, 0.9, 2.8], "optB88-vdW": [0.49, 1.33, 0.0, 2.4, 4.1], "RPBE": [0.28, 1.17, 1.7, 3.8, 5.3], "bonds_at_the_saddle": "O–H 1.45 Å", "log10_prefactor": 14.0}, {"step": "H2O* → H2O(g)", "times": "1.44", "rev-vdW-DF2": [0.61, 0.61, 9.0, 9.9, 10.6], "r²SCAN+rVV10": [0.74, 0.74, 7.6, 8.8, 9.6], "optB88-vdW": [0.61, 0.61, 9.0, 10.0, 10.6], "RPBE": [0.17, 0.17, 13.0, 13.1, 13.1], "log10_prefactor": 15.3}]}]}, "competing_reactions": {"fastest_steps_of_each_reactant_and_ligand": {"RuO4*": [{"step": "RuO4* → RuO3* + O*, with no saddle by assumption", "values": "as above"}, {"step": "RuO4* → RuO3* + O*", "note": "In DFT further bonds parted beyond its top.", "rev-vdW-DF2": [-1.22, 0.13, 10.3, 10.6, 10.7], "r²SCAN+rVV10": [-1.35, 0.08, 10.8, 11.0, 11.1], "optB88-vdW": [-1.2, 0.14, 10.1, 10.4, 10.6], "RPBE": [-1.35, 0.22, 9.3, 9.7, 10.0], "bonds_at_the_saddle": "Ru–O 2.11 Å", "log10_prefactor": 11.7}, {"step": "RuO4* → RuO4(g)", "rev-vdW-DF2": [4.7, 4.7, -33.4, -24.8, -18.8], "r²SCAN+rVV10": [5.44, 5.44, -41.3, -31.3, -24.3], "optB88-vdW": [4.7, 4.7, -33.4, -24.8, -18.8], "RPBE": [2.85, 2.85, -13.8, -8.6, -5.0], "log10_prefactor": 16.5}], "(CH3)3CNH2*": [{"step": "(CH3)3CNH2* → CH3C(CH2)(CH3)NH2* + H*", "values": "as above"}, {"step": "(CH3)3CNH2* → (CH3)3CNH2(g)", "rev-vdW-DF2": [1.44, 1.44, 2.4, 4.9, 6.7], "r²SCAN+rVV10": [1.65, 1.65, 0.2, 3.1, 5.1], "optB88-vdW": [1.48, 1.48, 1.9, 4.5, 6.3], "RPBE": [0.3, 0.3, 13.0, 13.1, 13.1], "log10_prefactor": 17.6}, {"step": "(CH3)3CNH2* + O* → CH3C(CH2)(CH3)NH2* + OH*", "rev-vdW-DF2": [0.42, 1.46, -1.6, 0.8, 2.5], "r²SCAN+rVV10": [0.39, 1.55, -2.6, 0.0, 1.9], "optB88-vdW": [0.54, 1.57, -2.7, -0.1, 1.8], "RPBE": [0.73, 1.68, -3.9, -1.1, 0.9], "bonds_at_the_saddle": "C–H 1.44 Å, H–O 1.22 Å", "log10_prefactor": 13.7}]}, "the_precursor_alone": {"about": "One dose and purge of the precursor on the clean face at 400 °C, in rev-vdW-DF2's simulation.", "gases_given_off_less_taken_up_per_nm2": {"RuO4(g)": -3.5, "RuO3(g)": 0.018}, "left_on_each_nm2": {"O*": 14}, "one_of_its_routes": "RuO4(g) → Ru(s) + 4 O*", "steps": [{"step": "RuO4(g) → RuO4*", "values": "as above"}, {"step": "RuO4* → RuO3* + O*, with no saddle by assumption", "values": "as above"}, {"step": "RuO3* → RuO2* + O*", "values": "as above"}, {"step": "RuO2* → RuO* + O*", "values": "as above"}, {"step": "RuO* → Ru(s) + O*, as at a kink, with no saddle by assumption", "values": "as above"}]}, "by_thermodynamics": {"about": "Each reactant's most favourable overall reaction by itself or with the film, whatever its rate, among the calculated solids and this network's gases, by rev-vdW-DF2's free energy at 300 °C.", "RuO4": {"reaction": "Ru(s) + RuO4(g) → 2 RuO2(s)", "electronic energy, and free energy at 200, 300 and 400 °C with each gas at 1 bar, in eV": {"rev-vdW-DF2": [-3.74, -2.61, -2.39, -2.17], "r²SCAN+rVV10": [-4.71, -3.58, -3.36, -3.14], "optB88-vdW": [-4.13, -3.0, -2.77, -2.55], "RPBE": [-1.54, -0.41, -0.18, 0.04]}, "agreement": "The functionals agree on the sign at 300 °C, where they differ by up to 3.18 eV, or 146% of its mean size."}, "(CH3)3CNH2": {"reaction": "(CH3)3CNH2(g) → 5/4 C(s) + 1/2 N2(g) + 11/4 CH4(g)", "electronic energy, and free energy at 200, 300 and 400 °C with each gas at 1 bar, in eV": {"rev-vdW-DF2": [-0.53, -2.19, -2.48, -2.77], "r²SCAN+rVV10": [-0.49, -2.15, -2.44, -2.73], "optB88-vdW": [-0.62, -2.29, -2.58, -2.87], "RPBE": [-0.92, -2.58, -2.88, -3.17]}, "agreement": "The functionals agree on the sign at 300 °C, where they differ by up to 0.44 eV, or 17% of its mean size."}}, "decomposition_in_the_gas": {"method": "Single points in Gaussian bases in our DFT code, on PBE0-D3(BJ) structures, for the single steps that a search with the learned potential OrbMol-v2 found likeliest. Saddles have transition-state theory's rates, and bonds that break without one a ceiling, from rejoining at every collision. The rates are for 10 Pa of the vapour in 100 Pa of N2, and are forward ones alone, so less is lost where the products rejoin. Surfaces, chains and routes of several steps aren't counted, and can be far faster. Against 5 measured rates of silanes' and aluminium alkyls' eliminations at high pressure, the rates were off by a mean factor of 18.1 in ωB97M-V, 19.8 in PBE0-D3(BJ) and 86.0 in r²SCAN-D4. As free-energy barriers, in ωB97M-V, 8 differences between them of over 0.2 eV (0.68 on average) were 29% off, and 100% had the right sign. So ωB97M-V missed our pass mark (tenfold, with differences under 50% off and 85% right in sign). No transition metal's rate was checked, nor the slowing at low pressure. These rates aren't in the simulation.", "RuO4": {"fastest_at_400_°C": "RuO4 → RuO3 + O", "doubts": ["Some of these results are doubtful; see the notes after them."], "log10 of a ceiling on the calculated channels' forward rate per second at 200, 300 and 400 °C": {"ωB97M-V": [-20.2, -14.3, -10.3], "PBE0-D3(BJ)": [-25.2, -18.4, -13.7], "r²SCAN-D4": [-33.4, -25.1, -19.3], "ωB97M(2)": [-27.5, -20.3, -15.3], "CCSD(T)": [-25.0, -18.2, -13.6]}, "notes_on_the_results": {"doubts": ["The total lacks RuO4 → RuO2 + O2, which has no rate but may be faster."]}}, "(CH3)3CNH2": {"fastest_at_400_°C": "(CH3)3CNH2 → CH3C(CH3)NH2 + CH3", "log10 of a ceiling on the calculated channels' forward rate per second at 200, 300 and 400 °C": {"ωB97M-V": [-17.9, -11.6, -7.0], "PBE0-D3(BJ)": [-16.1, -9.9, -5.6], "r²SCAN-D4": [-13.8, -7.9, -3.9], "ωB97M(2)": [-18.6, -12.3, -7.6], "CCSD(T)": [-18.3, -11.8, -7.1]}}}}, "simulated_growth": {"about": "Simulated every 25 °C. Growth is the metal's atoms a nm² in the last cycle, and counts from 0.15. It's unlimited, as in chemical vapour deposition, if it's over 30 or if a dose of the precursor by itself still deposits over a quarter as much after 200 to 1,900 s of it, on the shared steps, which lack any traps or routes that this cycle's add. That deposit may then still be changing, by tenfold or more. What one reactant deposits otherwise is named at about that share, and etching is a net loss of the metal. Such rates assume an endless supply of gas. Self-limited growth needn't be saturated, since the cycle may clear the residues that stop a reactant by itself. A window is where growth is self-limited, the metal's share of the deposit is within 9 at.% of the film's, the precursor doesn't go on depositing with its residues, and no foreign solid is named. One is named only if it's favoured at the end of every dose (in unlimited growth, of the precursor's), among the elements and the incomplete set of compounds, nearly all binary, that were calculated. The face also has to hold over one atom a nm² of each of its foreign elements, even if only in whole ligands, so a solid may be favoured within a window too. Of several, the one that gains most for each of its atoms is named, though another may be more stable. All four functionals put every checked deposition from a halide, a carbonyl or RuO4 too far uphill, by about half of its enthalpy's mean size, so a lack of growth, or etching, may be false even where they agree.", "doubt": "RuO3 leaves as fast as its vapour pressure in the model allows at 425 to 650 °C in rev-vdW-DF2; 625 to 650 °C in r²SCAN+rVV10; 450 to 650 °C in optB88-vdW. That rate is an upper bound, and the pressure can be several powers of ten off, so any etching, onset or end of growth there is unsure. Up to 400 °C the film is etched as RuO3 in only some functionals (375 to 400 °C in RPBE), so that may be their error. At 375 °C that gas's vapour pressure is about 1e-7 Pa in rev-vdW-DF2, 1e-12 Pa in r²SCAN+rVV10, 1e-7 Pa in optB88-vdW and 1e4 Pa in RPBE.", "rev-vdW-DF2": {"outcomes": {"50 to 500 °C": "no growth of Ru, with solid RuO2 favoured", "525 to 625 °C": "no growth of Ru", "650 °C": "etching"}, "°C": [100, 150, 200, 250, 300, 350, 400], "Ru in a cycle": [0, 0, 0, 0, 0, 0, 0], "Ru from the precursor alone": [0.013, 0, 0, 0, 0, 0, 0], "at_400_°C_where_the_cycles_give_no_growth": {"left_on_each_nm2": {"O*": 15}}}, "r²SCAN+rVV10": {"outcomes": {"50 to 525 °C": "no growth of Ru, with solid RuO2 favoured", "550 to 650 °C": "unlimited growth, with solid RuO2 favoured; the precursor by itself deposits more if its residues can form RuO2"}, "°C": [100, 150, 200, 250, 300, 350, 400], "Ru in a cycle": [0, 0, 0, 0, 0, 0, 0], "Ru from the precursor alone": [0, 0.0074, 0.016, 0.0093, 0, 0, 0], "at_400_°C_where_the_cycles_give_no_growth": {"left_on_each_nm2": {"O*": 16}, "most_limiting_step": "None was found within a few cycles, but making O2* → O2(g) ten times faster both ways helps later. Over the last 20 of 200 more cycles the mean growth is 0.00039 with that haste, and 0.00024 without. No other step was followed so long."}}, "optB88-vdW": {"outcomes": {"50 to 575 °C": "no growth of Ru, with solid RuO2 favoured", "600 °C": "etching", "625 to 650 °C": "etching; the precursor by itself deposits more if its residues can form RuO2"}, "°C": [100, 150, 200, 250, 300, 350, 400], "Ru in a cycle": [0, 0, 0, 0, 0, 0, 0], "Ru from the precursor alone": [0.0052, 0, 0, 0, 0, 0, 0], "at_400_°C_where_the_cycles_give_no_growth": {"left_on_each_nm2": {"O*": 14}, "most_limiting_step": "None was found within a few cycles, but making O2* → O2(g) ten times faster both ways helps later. Over the last 20 of 200 more cycles the mean growth is 0.00035 with that haste, and 1.9e-05 without. No other step was followed so long."}}, "RPBE": {"outcomes": {"50 to 125 °C": "no growth of Ru", "150 to 325 °C": "no growth of Ru, with solid RuO2 favoured", "350 to 650 °C": "etching"}, "°C": [100, 150, 200, 250, 300, 350, 400], "Ru in a cycle": [0, 0, 0, 0, 0, -0.83, -1.5], "Ru from the precursor alone": [0, 0, 0, 0, 0, -0.19, -1.5], "at_325_°C_where_the_cycles_give_no_growth": {"left_on_each_nm2": {"O*": 13}}}, "rev-vdW-DF2, if every adsorbate crowds every other": {"50 to 500 °C": "no growth of Ru, with solid RuO2 favoured", "525 to 625 °C": "no growth of Ru", "650 °C": "etching"}}, "one_simulated_cycle": {"about": "Cycle 100 of rev-vdW-DF2's simulation at 400 °C, on each nm². Only the largest amounts are given.", "doses": [{"dose": "RuO4", "gases_given_off_less_taken_up": {"RuO3(g)": 0.018, "RuO4(g)": -0.018}, "left_after_its_purge": {"O*": 15}}, {"dose": "(CH3)3CNH2", "gases_given_off_less_taken_up": {"O2(g)": 0.0056}, "left_after_its_purge": {"O*": 15}}]}, "simulated_window_up_to_400_°C": {"rev-vdW-DF2": "none", "r²SCAN+rVV10": "none", "optB88-vdW": "none", "RPBE": "none", "agreement": "No functional has one.", "rev-vdW-DF2, if every adsorbate crowds every other": "none"}}